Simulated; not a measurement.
{"formula": "CaO2", "space_group": "Immm", "property": "relaxed structure and formation energy", "method": {"name": "r²SCAN", "program": "dft", "known_error": "On oxides and halides in our tests, it missed measured formation enthalpies by 0.07 eV per atom and volumes by 1% on average. Its competing phases and elements may have used any of our builds. Put on one zero, their energies agreed within 0.13 meV per atom in nine of ten, but about one magnetic run in fifty ended in another state."}, "notes": ["A learned potential took the relaxation's first steps, and DFT finished it. No distortion of lower symmetry was looked for, except any that an order of spins or orbitals brings, so the crystal may be unstable against one.", "The hull is built from a list of measured and predicted phases of these elements, in the same method. Most of those were relaxed by a learned potential and then loosely by DFT, which in a few left the potential's cell as it was.", "The formation energy is relative to fcc Ca and O₂ molecules.", "The gap in r²SCAN is typically 20 to 30% too narrow, by our tests."], "structure": {"cell": {"a": 3.995, "b": 4.177, "c": 4.564}, "sites": [["Ca", "2a", 0, 0, 0], ["O", "4h", 0, 0.1785, 0.5]], "relaxed_in": "r²SCAN", "before_relaxation": {"source": "a calculated one from the Alexandria database", "space_group": "Immm", "cell": {"a": 4.034, "b": 4.233, "c": 4.617}, "sites": [["Ca", "2a", 0, 0, 0], ["O", "4h", 0, 0.178, 0.5]]}}, "values": {"formation_energy_eV_per_atom": -2.139, "energy_above_hull_meV_per_atom": 21, "cohesive_energy_eV_per_atom": 4.73, "band_gap_eV": 2.57, "gap_is_direct": false, "least_direct_gap_eV": 3.03, "density_g_per_cm3": 3.14, "volume_Å3_per_atom": 12.7, "magnetic_order": "none", "dimensions_of_bonding": 3, "is_polar": false, "nearest_neighbours_Å": {"O–O": 1.49, "Ca–O": 2.4}, "neighbours": {"Ca": "8 O (4 at 2.40 and 4 at 2.41 Å)", "O": "1 O at 1.49 Å and 4 Ca (2 at 2.40 and 2 at 2.41 Å)"}, "shortest_distances_of_other_pairs_Å": {"Ca–Ca": 3.68}, "lowest_mixture_of_other_formulas": [{"formula": "CaO", "space_group": "Fm-3m", "share_of_atoms": 0.667, "formation_energy_eV_per_atom": -3.219, "structure_is_from": "the Materials Project"}, {"formula": "O2", "space_group": "C2/m", "share_of_atoms": 0.333, "formation_energy_eV_per_atom": -0.028, "structure_is_from": "the Materials Project"}], "energy_above_that_mixture_meV_per_atom": 16}, "measured": ["Measured on CaO2 (I4/mmm): density 3.23 g/cm³.", "Measured on CaO2 (I4/mmm): formation enthalpy -157.5 kcal/mol.", "Measured on CaO2 (I4/mmm): formation enthalpy -659.4 kJ/mol (298 K).", "Measured on CaO2 (CaC2 type, I4/mmm): formation enthalpy -157.5 kcal/mol (298 K)."], "notes_on_the_results": {"notes": ["Through its 8 O, Ca shares edges with 12 Ca.", "The crystal lies 21 meV per atom above another structure of this formula, one from OQMD in space group C2/c. That structure has a formation energy of −2.161 eV per atom and 12.3 Å³ per atom, and is listed with 6 atoms in its primitive cell. On its own mesh of k-points, that structure's gap is 3.7 eV in r²SCAN.", "No moments survive from a start with parallel spins.", "The band gap is indirect, from the zone-boundary point k = (0.5, 0, 0.5) to a point near k = (0, 0.51, 0). The least direct gap lies at a point near k = (0, 0.53, 0). Here k is in the reciprocal axes of the conventional cell."]}, "run_times": {"relaxation_and_ground_state": ["The learned potential PET-MAD, first guess at the structure, which DFT may not use (3 atoms): 14 s on 4 vCPUs (Intel Xeon).", "r²SCAN single point, 2 runs (3 atoms): 6 s (6×6×6 k-mesh, spin-polarised) and 7 s (10×10×10 k-mesh) on 4 vCPUs (AMD EPYC).", "r²SCAN relaxation (3 atoms, 6×6×6 k-mesh, 6 steps): 6 s on 4 vCPUs (AMD EPYC).", "r²SCAN single point with band energies, 3 runs (3 atoms, 6×6×6 k-mesh): from 4 s (bands at 38 k-points) to 6 s (bands at 245 k-points) on 4 vCPUs (AMD EPYC), summing to 15 s.", "Together these used 3.2 vCPU-minutes."]}}